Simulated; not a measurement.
{"formula": "CsDyCdTe3", "space_group": "Cmcm", "property": "infrared spectrum", "method": {"name": "r²SCAN+rVV10, from the harmonic vibrations at Γ and the Born charges, with the response to a field in r²SCAN", "program": "our DFT code", "known_error": "In our tests of r²SCAN on 200 measured infrared and Raman lines of 41 crystals, half of the frequencies were within 1.6% and nine in ten within 7%, soft ones worst, but no intensity was compared with a measurement; none of those tests used our PAW files with 4f in the core."}, "notes": ["By symmetry, the optical modes are 5Ag + 4B1g + B2g + 5B3g, seen in Raman spectra alone; 6B1u + 6B2u + 4B3u, seen in infrared spectra alone; and 2Au, seen in neither.", "Only a few kinds of bond are examined in naming a mode's motion, so it may also stretch others.", "The lines are at their harmonic, transverse frequencies. Stability away from Γ wasn't calculated. Intensities are areas, averaged over directions and for a mole of the formula as it's written. A relative one has the largest as 100, and is null where symmetry forbids the line. Brackets give the direction of the field that is absorbed. Only the main shares of the kinetic energy are given.", "The values leave out spin–orbit coupling.", "The remaining notes are on the crystal's structure and ground state.", "Dy is calculated as trivalent, with its 4f electrons held in the core, so their moment and levels are left out. Its PAW file is pslibrary's, regenerated with an added f projector that was set by agreement with VASP.", "The gap in r²SCAN+rVV10 is typically 20 to 30% too narrow, by our tests.", "With spin–orbit coupling a gap in r²SCAN+rVV10 is usually too narrow, so it needn't be nearer the real one than the gap without.", "The ground state's values with spin–orbit coupling are our DFT code's without it, plus the changes that VASP finds in r²SCAN, since our DFT code can't add it with our PAW files that hold 4f electrons in the core."], "caution": "Some of these results are doubtful; see the notes after them.", "values": {"infrared_active_lines": 16, "strongest_line_cm-1": 96, "its_intensity_km_per_mol": 258, "total_intensity_km_per_mol": 732, "highest_polar_longitudinal_frequency_cm-1": 174, "lines": [{"frequency_cm-1": 30, "symmetry": "B1u (∥ c)", "relative_intensity": 0, "raman_active": false, "kinetic_energy": "Te 41%, Dy 31%, Cs 27%"}, {"frequency_cm-1": 38, "symmetry": "Au", "relative_intensity": null, "raman_active": false, "kinetic_energy": "Te 56%, Dy 44%"}, {"frequency_cm-1": 39, "symmetry": "Ag", "relative_intensity": null, "raman_active": true, "kinetic_energy": "Te 40%, Cd 36%, Cs 25%"}, {"frequency_cm-1": 39, "symmetry": "B1g", "relative_intensity": null, "raman_active": true, "kinetic_energy": "Cs 50%, Cd 25%, Te 25%"}, {"frequency_cm-1": 48, "symmetry": "B3g", "relative_intensity": null, "raman_active": true, "kinetic_energy": "Cs 96%"}, {"frequency_cm-1": 50, "symmetry": "B3u (∥ a)", "relative_intensity": 0, "raman_active": false, "kinetic_energy": "Te 32%, Cs 26%, Dy 25%"}, {"frequency_cm-1": 55, "symmetry": "B1u (∥ c)", "relative_intensity": 2, "raman_active": false, "kinetic_energy": "Cs 51%, Te 28%, Dy 21%"}, {"frequency_cm-1": 56, "symmetry": "B3u (∥ a)", "relative_intensity": 0, "raman_active": false, "kinetic_energy": "Cs 56%, Cd 27%, Te 17%"}, {"frequency_cm-1": 56, "symmetry": "B2u (∥ b)", "relative_intensity": 1, "raman_active": false, "kinetic_energy": "Te 48%, Cd 25%, Dy 21%"}, {"frequency_cm-1": 56, "symmetry": "B1g", "relative_intensity": null, "raman_active": true, "kinetic_energy": "Cs 46%, Cd 33%, Te 21%"}, {"frequency_cm-1": 58, "symmetry": "B3g", "relative_intensity": null, "raman_active": true, "kinetic_energy": "Te 60%, Cd 39%"}, {"frequency_cm-1": 64, "symmetry": "Ag", "relative_intensity": null, "raman_active": true, "kinetic_energy": "Cs 72%, Te 18%"}, {"frequency_cm-1": 67, "symmetry": "B1u (∥ c)", "relative_intensity": 12, "raman_active": false, "kinetic_energy": "Te 38%, Dy 33%, Cd 24%"}, {"frequency_cm-1": 69, "symmetry": "B2u (∥ b)", "relative_intensity": 12, "raman_active": false, "kinetic_energy": "Cs 77%"}, {"frequency_cm-1": 86, "symmetry": "B2g", "relative_intensity": null, "raman_active": true, "kinetic_energy": "Te 100%"}, {"frequency_cm-1": 88, "symmetry": "B1g", "relative_intensity": null, "raman_active": true, "kinetic_energy": "Te 96%"}, {"frequency_cm-1": 92, "symmetry": "B2u (∥ b)", "relative_intensity": 0, "raman_active": false, "kinetic_energy": "Dy 79%"}, {"frequency_cm-1": 96, "symmetry": "Au", "relative_intensity": null, "raman_active": false, "kinetic_energy": "Dy 56%, Te 44%"}, {"frequency_cm-1": 96, "symmetry": "B3u (∥ a)", "relative_intensity": 100, "raman_active": false, "kinetic_energy": "Dy 54%, Te 44%"}, {"frequency_cm-1": 99, "symmetry": "B3g", "relative_intensity": null, "raman_active": true, "kinetic_energy": "Te 95%"}, {"frequency_cm-1": 106, "symmetry": "B1u (∥ c)", "relative_intensity": 99, "raman_active": false, "kinetic_energy": "Te 55%, Dy 36%"}, {"frequency_cm-1": 108, "symmetry": "Ag", "relative_intensity": null, "raman_active": true, "kinetic_energy": "Te 96%"}, {"frequency_cm-1": 122, "symmetry": "B1u (∥ c)", "relative_intensity": 0, "raman_active": false, "kinetic_energy": "Dy 50%, Te 47%"}, {"frequency_cm-1": 122, "symmetry": "B3g", "relative_intensity": null, "raman_active": true, "kinetic_energy": "Te 98%"}, {"frequency_cm-1": 122, "symmetry": "B2u (∥ b)", "relative_intensity": 1, "raman_active": false, "kinetic_energy": "Te 97%"}, {"frequency_cm-1": 128, "symmetry": "Ag", "relative_intensity": null, "raman_active": true, "kinetic_energy": "Te 94%"}, {"frequency_cm-1": 130, "symmetry": "B1g", "relative_intensity": null, "raman_active": true, "kinetic_energy": "Te 58%, Cd 41%", "motion": "stretches Cd–Te"}, {"frequency_cm-1": 131, "symmetry": "B2u (∥ b)", "relative_intensity": 8, "raman_active": false, "kinetic_energy": "Dy 58%, Te 39%"}, {"frequency_cm-1": 131, "symmetry": "B3u (∥ a)", "relative_intensity": 21, "raman_active": false, "kinetic_energy": "Te 58%, Cd 42%", "motion": "stretches Cd–Te"}, {"frequency_cm-1": 143, "symmetry": "Ag", "relative_intensity": null, "raman_active": true, "kinetic_energy": "Te 52%, Cd 47%", "motion": "stretches Cd–Te"}, {"frequency_cm-1": 163, "symmetry": "B2u (∥ b)", "relative_intensity": 16, "raman_active": false, "kinetic_energy": "Te 44%, Cd 37%, Dy 19%", "motion": "stretches Cd–Te"}, {"frequency_cm-1": 166, "symmetry": "B3g", "relative_intensity": null, "raman_active": true, "kinetic_energy": "Cd 56%, Te 44%", "motion": "stretches Cd–Te"}, {"frequency_cm-1": 169, "symmetry": "B1u (∥ c)", "relative_intensity": 11, "raman_active": false, "kinetic_energy": "Cd 48%, Te 42%", "motion": "stretches Cd–Te"}]}, "structure": {"cell": {"a": 4.488, "b": 16.724, "c": 11.759}, "sites": [["Cs", "4c", 0, 0.2514, 0.25], ["Dy", "4a", 0, 0, 0], ["Cd", "4c", 0, 0.5412, 0.25], ["Te", "4c", 0, 0.9358, 0.25], ["Te", "8f", 0, 0.3753, 0.545]], "relaxed_in": "r²SCAN+rVV10", "starting_structure": "a calculated one from the Materials Project"}, "ground_state": {"method": "r²SCAN+rVV10", "program": "our DFT code", "energy_above_hull_meV_per_atom": 0, "magnetic_order_without_4f_moments": "none"}, "notes_on_the_results": {"notes": ["The second strongest line, at 106 cm⁻¹, is 99% as strong as the strongest, so a small error could make them change places.", "The Born charges, as means over directions and each element's atoms, are 1.42 for Cs, 3.57 for Dy, 1.56 for Cd and −2.18 for Te. A line's dipole needn't follow from the mean Born charges, since their principal values run from 1.08 to 1.88 for Cs, from 1.70 to 4.59 for Dy, from 0.82 to 1.98 for Cd and from −3.27 to −1.20 for Te.", "The remaining notes are on the crystal's structure and ground state.", "The ground state's band edges weren't searched for again with spin–orbit coupling, so its gap with that may be too wide."]}, "run_times": {"this_property": ["Our DFT code, r²SCAN+rVV10 finite-difference Γ-point phonons with their ground state (12 atoms, 48 k-points): 8.3 min on 16 vCPUs (AMD EPYC).", "Our DFT code, r²SCAN DFPT permittivity and Born charges with their ground state (12 atoms, 48 k-points, 256-point k-mesh for the field's response in a reduced basis): 7.1 min on 16 vCPUs (AMD EPYC).", "Together these used 4.1 vCPU-hours."]}}